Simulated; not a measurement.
{"formula": "YZrFe4Si4", "space_group": "P4/mmm", "property": "Bader charges", "method": {"name": "r²SCAN, with Bader's analysis of the density", "program": "our DFT code", "known_error": "In our tests on over 100 crystals, our DFT code's and VASP's mean charges of an element differed by 0.01 e in the median, and by about 0.3 e at most, in perchlorates, where our DFT code's match a calculation with all the electrons."}, "notes": ["A Bader charge is not an oxidation state: in a salt it's usually smaller, and in an alloy it also counts how the atoms share the space.", "Our own script averages the atoms' charges, and gives any maximum of the density on a bond between two like atoms of a non-metal or metalloid to those atoms.", "Electrons between the atoms, as in an electride, count as an atom's unless the density has a maximum there.", "The remaining notes are on the crystal's structure and ground state.", "r²SCAN puts the magnetic metals Cr, Fe and Co too low in energy beside many of their compounds, so one that has been made can seem unstable, most of all where that element is among its competing phases.", "r²SCAN can give a metal moments that are too large, or that the real one lacks, and can choose the wrong order."], "structure": {"cell": {"a": 3.769, "c": 10.509}, "sites": [["Y", "1a", 0, 0, 0], ["Zr", "1d", 0.5, 0.5, 0.5], ["Fe", "4i", 0, 0.5, 0.2537], ["Si", "2g", 0, 0, 0.3901], ["Si", "2h", 0.5, 0.5, 0.1146]], "relaxed_in": "r²SCAN", "starting_structure": "a calculated one, made by putting other elements into a structure from the Materials Project or the Crystallography Open Database and relaxing it with the learned potential PET-OMat"}, "values": {"mean_charges_e": {"Y": 1.63, "Zr": 1.62, "Fe": 0.04, "Si": -0.86}, "mean_basin_volumes_Å3": {"Y": 14.1, "Zr": 14.3, "Fe": 12.8, "Si": 17.4}}, "ground_state": {"method": "r²SCAN", "program": "our DFT code", "energy_above_hull_meV_per_atom": 15, "magnetic_order": "ferromagnetic"}, "run_times": {"this_property": ["Our DFT code, r²SCAN single point with Bader charges (10 atoms, 588 k-points, spin-polarised): 96 s on 4 vCPUs (AMD EPYC)."]}}